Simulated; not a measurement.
{"formula": "Y3Mg3Rh2Ag", "space_group": "P-62m", "property": "orbital make-up of the electronic states", "method": {"name": "r²SCAN, with Löwdin's projections of the states", "program": "our DFT code", "known_error": "In our tests on 61 crystals, our DFT code and VASP agreed within 0.05 eV on a centre and 1 point on a share nine times in ten, but another choice of orbitals often changes a share by 10 to 60% of itself, and typically moves a centre by 0.1 eV, or by 0.3 for an early metal's d and 0.7 for a metal's p."}, "notes": ["Our DFT code projects the states on free atoms' orbitals, made orthogonal by Löwdin's method, and our own script averages over energy, so counts and shares are approximate.", "A shell's centre is the mean energy of the middle 80% of its filled states, over all its element's atoms, and its marks are the means around their 10% and 90% points. Its count includes its share of the bonds, so a formally empty shell has one too.", "Energies are from the Fermi level, and states are counted down to −12 eV, or −17 for Y 4d. A shell may have gaps between its marks, so its centre is a mean and needn't be a level. Weight in a distant band can pull a mark far out, and the centre too.", "Densities of states are of both spins, and are converged to about 5%, except beside narrow peaks and in dips. Those at the Fermi level are averaged over about 0.1 eV, so beside a steep edge they take in its tail.", "The rest of the states lies in shells that aren't named, such as most elements' outer s, or in no orbital, as between the atoms. Most metals' empty p shells aren't projected on, so their neighbours' counts and shares take in part of that weight.", "The d shell of Y is wide enough to take in part of the neighbours' states, so its weight in the filled states and at the Fermi level can be too high."], "values": {"filled_shells": {"Y 4d": {"electrons_per_atom": 2.2, "centre_eV": -2.03, "lower_mark_eV": -3.8, "upper_mark_eV": -0.3}, "Rh 4d": {"electrons_per_atom": 8.6, "centre_eV": -2.29, "lower_mark_eV": -3.0, "upper_mark_eV": -1.4}, "Ag 4d": {"electrons_per_atom": 9.8, "centre_eV": -5.7, "lower_mark_eV": -5.9, "upper_mark_eV": -5.4}}, "states_at_the_fermi_level_per_eV_per_atom": 0.65, "mean_states_per_eV_per_atom_in_ranges_from_the_fermi_level": {"−1.5 to 0 eV": 0.49, "−0.3 to 0 eV": 0.64, "0 to 0.3 eV": 0.72, "0 to 1.5 eV": 0.63}, "shares_at_the_fermi_level_percent": {"Y 4d": 52, "Rh 4d": 11, "Ag 4d": 1, "the rest": 36}, "states_at_the_fermi_level_per_eV_per_atom_of_its_element": {"Y 4d": 1.01, "Rh 4d": 0.32, "Ag 4d": 0.045}}, "structure": {"cell": {"a": 7.451, "c": 4.009}, "sites": [["Y", "3f", 0.4205, 0, 0], ["Mg", "3g", 0.747, 0, 0.5], ["Rh", "2d", "1/3", "2/3", 0.5], ["Ag", "1a", 0, 0, 0]], "relaxed_in": "r²SCAN", "starting_structure": "a calculated one from the Open Quantum Materials Database"}, "ground_state": {"method": "r²SCAN", "program": "our DFT code", "energy_above_hull_meV_per_atom": 17, "magnetic_order": "none"}, "notes_on_the_results": {"notes": ["Within 1.5 eV of the Fermi level the density of states, per eV and atom and averaged over about 0.1 eV, is highest (0.72) at +0.10 eV. Within 1.5 eV of the Fermi level it is lowest (0.23) at −0.65 eV."]}, "run_times": {"this_property": ["Our DFT code, r²SCAN single point with density of states (9 atoms, 324 k-points, 1,600-point k-mesh for the density of states): 19 s on 16 vCPUs (AMD EPYC)."]}}